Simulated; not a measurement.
{"formula": "Ca3SnO", "space_group": "Pm-3m", "property": "point defect", "of": {"defect": "O on Sn's site"}, "method": {"name": "DD-RSH-CAM supercell at one k-point, with the atoms held where r²SCAN left them after a search in PBEsol, and corrected for its size", "program": "VASP 6.6.1, with our DFT code for the band gap and the permittivities, and pydefect 0.10.1 for the correction", "known_error": "This sort of defect wasn't checked systematically, but donors' levels deeper than 0.1 eV were 0.4 eV from measured ones on average, and anion vacancies' 0.2 eV."}, "notes": ["Only the nearest neighbours are listed, so longer bonds may be left out.", "In our tests on nine oxides of Zn, Cd or main-group metals, DD-RSH-CAM's gap was always wider than the measured one, by 0.7 eV on average. So this gap may be too wide, and levels may lie nearer one edge or both than is given.", "The values leave out spin–orbit coupling.", "The remaining notes are on the crystal's structure and ground state.", "With spin–orbit coupling a gap in r²SCAN is usually too narrow, so it needn't be nearer the real one than the gap without."], "caution": "Some of these results are doubtful; see the notes after them.", "structure": {"cell": {"a": 4.817}, "sites": [["Ca", "3c", 0, 0.5, 0.5], ["Sn", "1a", 0, 0, 0], ["O", "1b", 0.5, 0.5, 0.5]], "relaxed_in": "r²SCAN", "starting_structure": "a measured one from the Crystallography Open Database"}, "values": {"host_band_gap_eV": 0.19, "stable_charges": [1, 0], "further_charges_may_be_stable": true, "transition_levels": [{"charges": "+1/0", "above_valence_band_eV": 0.19, "below_conduction_band_eV": 0.0}]}, "ground_state": {"method": "r²SCAN", "program": "our DFT code", "energy_above_hull_meV_per_atom": 0, "magnetic_order": "none"}, "notes_on_the_results": {"notes": ["Charges from +2 to 0 were calculated, in a supercell of 50 atoms whose images lie 10.8 Å apart. There, at one mean-value k-point, away from Γ, VASP relaxed nine defect structures with PBEsol, and then, with r²SCAN, the best at each charge that the defect held. A relaxation stops, often at its first step in the second functional, once it is predicted to gain under 4 meV more in the first or 8 meV in the second, and that gain is counted. One that runs out of steps may have up to 50 meV left. The size correction (after Kumagai and Oba) uses a static permittivity of 26, from our DFT code's perturbation theory with r²SCAN. That functional gives this crystal a direct gap of only 0.14 eV, so the permittivity is a rough one, from a coarse k-mesh that avoids the points of high symmetry.", "VASP then ran DD-RSH-CAM on three of the defect's structures and on the perfect cell, with the atoms held. Those are the states that were stable in r²SCAN or might become so, and the hybrid hasn't tested any other charge. The valence-band top is the perfect cell's highest level, moved by r²SCAN's step from its k-point to the true top, and the gap of 0.2 eV is DD-RSH-CAM's by our DFT code. DD-RSH-CAM's share of exact exchange falls from 100% at short range to 5% at long range, which is the inverse of the crystal's electronic permittivity, and is half way between at 0.4 Å.", "As the Fermi level rises through the gap, the defect's charge goes from +1 to 0. (+1/0) lies 0.19 eV above the valence-band top and 0.00 eV below the conduction-band bottom. No negative state was found to be stable in the gap.", "Counting from the valence-band top, the study from r²SCAN's energies, in HSE06's gap of 0.4 eV, has (+1/0) at 0.32 eV. That puts (+1/0) 0.05 eV below HSE06's conduction-band bottom. Not all of that study's levels are settled.", "At a charge of +1, with one unpaired electron, it has 4 Ca at 2.32 Å, where Sn had 12 Ca at 3.41 Å (of which 8 Ca are now 3.90 to 4.91 Å away), and lies 1.7 Å off the site. At a charge of 0, it has 4 Ca at 2.27 to 2.32 Å, where Sn had 12 Ca at 3.41 Å (of which 8 Ca are now 3.90 to 4.99 Å away), and lies 1.9 Å off the site.", "No run was made at a negative charge, since the search stops where PBEsol shows no level of the defect's own for more electrons, so such a state isn't ruled out.", "The remaining notes are on the crystal's structure and ground state.", "In r²SCAN, a gap as narrow as this crystal's is often half the real one, or less."]}, "run_times": {"this_property": ["Our DFT code, r²SCAN DFPT permittivity and Born charges with their ground state, 2 runs (5 atoms): 31 s (5×5×5 k-mesh) and 4.3 min (500 k-points, 1,960-point non-uniform k-mesh for the field's response in a reduced basis) on 4 vCPUs (AMD EPYC).", "Our DFT code, RPA@r²SCAN dielectric matrix at one q-point with its ground state (5 atoms, 4 k-points, 1,003 empty bands, 150 eV screening cutoff): 6 s on 16 vCPUs (AMD EPYC).", "Our DFT code, DD-RSH-CAM single point (5 atoms, 128 k-points): 13 s on 16 vCPUs (AMD EPYC).", "Our DFT code, DD-RSH-CAM's screened stand-in single point with band energies, 4 runs (5 atoms, 128 k-points, bands at 2 k-points): 20 to 22 s each on 16 vCPUs (AMD EPYC), summing to 86 s.", "Our DFT code, HSE06 single point (5 atoms, 128 k-points): 9 s on 16 vCPUs (AMD EPYC).", "Our DFT code, HSE06 single point with band energies, 4 runs (5 atoms, 128 k-points, bands at 2 k-points): 16 to 19 s each on 16 vCPUs (AMD EPYC), summing to 69 s.", "Our DFT code, r²SCAN single point with band energies (5 atoms, 256 k-points, bands at 4 k-points): 5 s on 4 vCPUs (AMD EPYC).", "Our DFT code, r²SCAN DFPT Γ-point phonons with their ground state (5 atoms, 5×5×5 k-mesh): 1.7 min on 4 vCPUs (AMD EPYC).", "pydefect, finite-size charge corrections, 8 runs: 2 to 3 s each on 4 vCPUs, summing to 18 s.", "Its runs, timed or not, include those on the perfect crystal, and the semilocal search for the defect's structures."]}}